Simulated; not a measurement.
{"formula": "Ca2Bi2O2S3", "space_group": "C2/m", "property": "lattice thermal conductivity", "of": {"temperature_K": 300}, "method": {"name": "the phonons' Boltzmann equation with three-phonon, four-phonon and isotope scattering, and wave-like tunnelling between branches, on forces from r²SCAN", "program": "The DFT code, phono3py 4.13 and FourPhonon 1.3, with our own scripts for the force constants", "known_error": "In our test of r²SCAN near 300 K on 7 crystals with such strongly damped phonons, it was typically a factor of 1.4 from the measured value, and mostly too low."}, "notes": ["The crystal is taken as perfectly ordered, and any mixing of its elements on one kind of site, as in a solid solution, would usually lower the conductivity, and greatly if their masses differ widely.", "The conductivity is a mean over directions, for the perfect lattice as it is at 0 K, whether or not that survives to this temperature.", "The force constants were fitted to the forces in 158 randomly displaced supercells, with Born charges found by perturbation theory with r²SCAN.", "The strongest bonds set the cubic forces' share, which says little of a loosely held atom.", "The carriers' medians are weighted by the heat that each mode carries, and that of the free path needn't be the product of the other two. These medians follow whichever modes still carry the heat, so more scattering can raise them.", "The carriers' speed along a direction is only its part that way, and the figures that name no direction are of the mean.", "Branches are counted from the lowest at each wavevector.", "The phonons' mesh has 1,050 wavevectors, and a listed mode's share of the heat is that of all its equivalent wavevectors together. The modes nearest Γ also stand for the longer waves that the mesh misses, so their shares, and those of the lowest frequencies, depend on the mesh.", "Tunnelling between branches is in the conductivity, and is left out of the shares of the heat and of the medians.", "An element's sites are numbered in the order in which the structure lists them.", "Wavevectors q are in the reciprocal axes of the conventional cell.", "The vibrations are calculated without spin–orbit coupling, which can shift them with such heavy atoms.", "The remaining notes are on the crystal's structure and ground state.", "Without spin–orbit coupling, the gap in r²SCAN of a compound of Pb, Bi or Po can be far wider than the real one, as it is in PbTe and Bi₂Te₃.", "With spin–orbit coupling a gap in r²SCAN is usually too narrow, so it needn't be nearer the real one than the gap without."], "caution": "Some of these results are doubtful; see the notes after them.", "structure": {"cell": {"a": 12.805, "b": 3.916, "c": 9.927, "beta": 127.9}, "sites": [["Ca", "4i", 0.1068, 0, 0.361], ["Bi", "4i", 0.292, 0, 0.8559], ["O", "4i", 0.2901, 0, 0.6406], ["S", "2a", 0, 0, 0], ["S", "4i", 0.3955, 0, 0.2637]], "relaxed_in": "r²SCAN", "starting_structure": "a calculated one, made by putting other elements into a structure from the Materials Project or the Crystallography Open Database and relaxing it with the learned potential PET-OMat"}, "values": {"conductivity_W_per_m_K": 2.1, "conductivity_by_axis_W_per_m_K": {"a": 1.5, "b": 3.1, "c": 1.4}, "principal_conductivities_W_per_m_K": [1.4, 1.7, 3.1], "isotopically_pure_conductivity_W_per_m_K": 2.1, "conductivity_in_100_nm_grains_W_per_m_K": 1.6, "conductivity_by_axis_within_one_100_nm_grain_W_per_m_K": {"a": 1.1, "b": 2.6, "c": 0.97}, "frequency_below_which_heat_is_carried_in_100_nm_grains_cm-1": {"50%": 58, "90%": 223}, "percent_of_heat_by_the_lowest_three_branches_in_100_nm_grains": 53, "lattice_thermal_diffusivity_mm2_per_s": 1.2, "isochoric_heat_capacity_MJ_per_m3_K": 1.72, "heat_carriers": {"median_free_path_nm": 17, "median_speed_km_per_s": 2.1, "median_lifetime_ps": 8.0, "percent_of_heat_capacity_that_carries_half_the_heat": 0.97}, "heat_carriers_along_the_best_direction": {"median_speed_km_per_s": 1.9, "median_lifetime_ps": 4.6, "percent_of_heat_capacity_that_carries_half_the_heat": 1.5}, "heat_carriers_along_the_worst_direction": {"median_speed_km_per_s": 1.5, "median_lifetime_ps": 11, "percent_of_heat_capacity_that_carries_half_the_heat": 0.33}, "frequency_below_which_heat_is_carried_cm-1": {"50%": 38, "90%": 189}, "percent_of_heat_by_frequency_cm-1": {"0 to 50": 58, "50 to 100": 17, "100 to 150": 9, "150 to 200": 7, "200 to 250": 3, "250 to 300": 1, "300 to 350": 1, "over 350": 4}, "percent_of_heat_by_branch": {"1": 27, "2": 19, "3": 18, "4": 3, "5": 3, "6": 3, "7 to 27": 27}, "modes_that_carry_the_most_heat": [{"branch": 1, "at": "q = (1/5, 0, −1/7)", "equivalent_wavevectors": 2, "frequency_cm-1": 10, "speed_km_per_s": 3.1, "lifetime_ps": 88, "percent_of_heat": 3.4}, {"branch": 1, "at": "q = (0, 1/15, 0)", "equivalent_wavevectors": 2, "frequency_cm-1": 12, "speed_km_per_s": 2.1, "lifetime_ps": 140, "percent_of_heat": 2.6}, {"branch": 2, "at": "q = (1/5, 1/15, −1/7)", "equivalent_wavevectors": 4, "frequency_cm-1": 19, "speed_km_per_s": 2.6, "lifetime_ps": 54, "percent_of_heat": 2.5}, {"branch": 3, "at": "q = (1/5, 0, −1/7)", "equivalent_wavevectors": 2, "frequency_cm-1": 20, "speed_km_per_s": 4.1, "lifetime_ps": 32, "percent_of_heat": 2.1}, {"branch": 1, "at": "q = (1/5, 1/15, −1/7)", "equivalent_wavevectors": 4, "frequency_cm-1": 16, "speed_km_per_s": 2.1, "lifetime_ps": 59, "percent_of_heat": 1.9}, {"branch": 2, "at": "q = (0, 0, 1/7)", "equivalent_wavevectors": 2, "frequency_cm-1": 13, "speed_km_per_s": 2.2, "lifetime_ps": 95, "percent_of_heat": 1.9}, {"branch": 3, "at": "q = (0, 1/15, 1/7)", "equivalent_wavevectors": 4, "frequency_cm-1": 35, "speed_km_per_s": 4.0, "lifetime_ps": 15, "percent_of_heat": 1.7}, {"branch": 1, "at": "q = (0, 0, 1/7)", "equivalent_wavevectors": 2, "frequency_cm-1": 8, "speed_km_per_s": 2.4, "lifetime_ps": 66, "percent_of_heat": 1.6}], "heat_capacity_weighted_anharmonic_linewidth_percent_of_frequency": 4.0, "cubic_forces_at_classical_thermal_displacements_percent_of_harmonic": 19, "four_phonon_percent_of_heat_carrying_phonons_scattering": 11, "tunnelling_percent_of_conductivity": 13}, "ground_state": {"method": "r²SCAN", "program": "dft", "energy_above_hull_meV_per_atom": 13, "magnetic_order": "none"}, "notes_on_the_results": {"notes": ["The direction of the lowest principal value lies 16° from c.", "The conductivity would be 12% higher without four-phonon scattering, and 1% lower in the relaxation-time approximation.", "Our own correction for the longest sound waves, which phono3py's mesh samples poorly, gives 11% of the conductivity.", "The grains' walls are taken to scatter every phonon. The conductivity in grains includes 0.28 W/(m K) of tunnelling, which was calculated again with the walls' scattering added to the modes' widths. The values by axis within one grain include tunnelling.", "Tunnelling isn't calculated again for the mean values without four-phonon scattering and with one isotope of each element, but is held at 0.28 W/(m K).", "By the fitted force constants, the lowest optical mode at Γ is 61 cm⁻¹, moving the atoms mostly along b, with 93% of its kinetic energy on Bi; and the lowest mode of the waves that double the cell, at q = (0, 0, 1/2), is 26 cm⁻¹, moving the atoms mostly along a, with 69% of its kinetic energy on Bi and 18% on S (12% on S2). Under 40 cm⁻¹ the fit can be off by tens of cm⁻¹, and can hide a weak instability. A mode can be low because its atoms are heavy, so these shares needn't show which atom is held most loosely.", "At 300 K its phonons are strongly damped. Heat then also shifts their frequencies, which is left out, and can change the value by a third or more.", "A separate calculation of its harmonic spectrum, by frozen waves, found no imaginary mode at its own wavevectors."]}, "run_times": {"this_property": ["Drawing of randomly displaced supercells: 1 s on 4 vCPUs (Intel Xeon).", "r²SCAN single point, 136 runs: from 9 s (27 atoms, 4 k-points) to 26 s (36 atoms, 2×2×2 k-mesh) on 4 vCPUs (AMD EPYC), summing to 38 min.", "r²SCAN single point, 26 runs (45 atoms): from 8 s to 13 s (both of those: 2×2×2 k-mesh) on 16 vCPUs (AMD EPYC), summing to 4.3 min.", "r²SCAN DFPT permittivity and Born charges with their ground state (9 atoms, 81 k-points, further k-points of its own for the field's response): 23 s on 16 vCPUs (AMD EPYC).", "phono3py and FourPhonon, phonon Boltzmann transport with three-phonon scattering and randomly sampled four-phonon processes, after a fit of force constants to given forces (9 atoms, 1,050 three-phonon q-points): 4.7 min on 16 vCPUs (AMD EPYC).", "Together these used 5.0 vCPU-hours."]}}